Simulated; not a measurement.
{"material": "amorphous Y₀.₈Ga₀.₂O₁.₅ on monolayer MoS₂", "family": "amorphous insulators on monolayer channels", "design": {"channel": "MoS2", "host": "Y", "guest": "Ga", "share": 0.2, "nitrogen": 0}, "what": "one cell of amorphous Y₀.₈Ga₀.₂O₁.₅", "formula": "Ga8Y32O60", "method": "Quenched from the melt with the learned potential PET-MAD, which also gave the vibrations, and relaxed with its cell in r²SCAN (our DFT code). The gap with vibrations is from one snapshot, so its difference from the gap at rest is noisy. A gap is at Γ. It passes over one filled level for every 20 anions, and up to as many empty ones that are spread over fewer than ten atoms. The optical permittivity is from r²SCAN in VASP.", "check_against_measurements": {"summary": "This method failed its check, against 20 barriers for holes by photoemission on MoS₂ and WS₂ of one or more layers. A change of insulator was 1.31 eV off (root mean square), where 0.5 was allowed and predicting no change gives 1.28. The values were 1.0 eV off, and the worst, one each of TiO₂ and ZnO, 2.5 eV. Three changes of channel on silica were 0.95 eV off, against 0.57. Six conduction edges by internal photoemission were from 0.4 eV too low to 1.4 eV too high. These figures are from before hydrogen was tethered to the anions in the melt. The channel's gap, which the barrier for electrons subtracts, is unchecked, as are the density, the permittivity and the bonds.", "properties": {}}, "caveats": ["By our own rule, a cell is partly crystallised if its cations' strongest Bragg peak is over half a perfect crystal's. Glassy ones have 0.15 to 0.4 of it, and some lie between.", "The hybrid's gaps of these glasses can miss those of real films by about 2 eV either way. Silica's is 9.9 eV against a measured 8.9 (Afanas'ev and Stesmans, 2000)."], "quench_ps": 13.8, "partly_crystallised": false, "density_g_cm3": 4.851, "optical_permittivity_zz": 3.637, "gap_ev": {"r2scan": 3.771, "hse06": 4.768, "dielectric_dependent_pbe0": 5.723, "dielectric_dependent_pbe0_with_vibrations": 5.367}, "cations": {"Ga": {"anions_around": 4.25, "median_bond_angstrom": 1.858}, "Y": {"anions_around": 6.094, "median_bond_angstrom": 2.284}}, "largest_force_left_ev_angstrom": 0.034, "structure_from_learned_potential": {"lattice_angstrom": [[11.446, 0.0, 0.0], [0.0, 11.446, 0.0], [0.0, 0.0, 11.446]], "sites_fractional": [["O", 0.5406, 0.6356, 0.5115], ["Y", 0.4063, 0.2576, 0.5893], ["O", 0.7312, 0.1952, 0.7602], ["O", 0.6706, 0.3173, 0.4327], ["Y", 0.2218, 0.8831, 0.0967], ["Y", 0.3413, 0.6826, 0.4929], ["O", 0.8848, 0.4876, 0.1676], ["Y", 0.2548, 0.6093, 0.184], ["O", 0.4901, 0.6778, 0.7717], ["O", 0.1404, 0.9829, 0.2452], ["Y", 0.9744, 0.9597, 0.9587], ["O", 0.2713, 0.555, 0.3654], ["Y", 0.4017, 0.5113, 0.7905], ["O", 0.7797, 0.0486, 0.4561], ["O", 0.2878, 0.7827, 0.2921], ["Ga", 0.4157, 0.8706, 0.2601], ["Y", 0.0934, 0.1769, 0.5442], ["Y", 0.6629, 0.3766, 0.8373], ["O", 0.8006, 0.5647, 0.4579], ["Y", 0.928, 0.2311, 0.8508], ["O", 0.843, 0.8403, 0.0326], ["O", 0.7312, 0.5373, 0.9338], ["Y", 0.1075, 0.6643, 0.922], ["Ga", 0.5614, 0.3528, 0.3131], ["O", 0.4561, 0.3803, 0.4378], ["O", 0.4279, 0.5474, 0.1476], ["O", 0.9, 0.3018, 0.4956], ["O", 0.0109, 0.9996, 0.4989], ["O", 0.0227, 0.6633, 0.3522], ["Y", 0.488, 0.0893, 0.1172], ["Y", 0.7941, 0.7254, 0.892], ["O", 0.3619, 0.183, 0.0132], ["Ga", 0.8686, 0.4724, 0.0071], ["O", 0.4188, 0.0292, 0.2967], ["O", 0.9426, 0.789, 0.5493], ["O", 0.4574, 0.942, 0.7679], ["O", 0.2086, 0.8267, 0.5512], ["O", 0.7889, 0.3124, 0.974], ["O", 0.2898, 0.117, 0.4971], ["Y", 0.3337, 0.9673, 0.6069], ["Y", 0.6644, 0.679, 0.3649], ["Y", 0.7417, 0.197, 0.5619], ["Ga", 0.1274, 0.3964, 0.9496], ["O", 0.9336, 0.6284, 0.9902], ["O", 0.5251, 0.3931, 0.6891], ["O", 0.3138, 0.3072, 0.2579], ["Y", 0.9249, 0.6889, 0.176], ["O", 0.6266, 0.0429, 0.9868], ["Y", 0.4478, 0.8038, 0.9112], ["Y", 0.2501, 0.1346, 0.3108], ["O", 0.1802, 0.0447, 0.6983], ["O", 0.6533, 0.038, 0.2231], ["O", 0.9779, 0.4246, 0.8986], ["O", 0.5507, 0.2746, 0.1732], ["O", 0.308, 0.5574, 0.6271], ["O", 0.9432, 0.045, 0.7957], ["O", 0.1078, 0.2387, 0.9338], ["Y", 0.6215, 0.4689, 0.5457], ["Ga", 0.9113, 0.4052, 0.6173], ["O", 0.2242, 0.3367, 0.5121], ["O", 0.007, 0.5336, 0.5979], ["O", 0.0802, 0.1914, 0.3574], ["Ga", 0.2992, 0.4022, 0.3862], ["O", 0.201, 0.4582, 0.0762], ["O", 0.6079, 0.7451, 0.9955], ["Y", 0.5938, 0.9891, 0.4083], ["O", 0.6411, 0.4906, 0.2814], ["Ga", 0.9437, 0.6375, 0.4908], ["Y", 0.0984, 0.844, 0.3842], ["O", 0.1645, 0.9821, 0.9561], ["Y", 0.6069, 0.5692, 0.0873], ["O", 0.9073, 0.0856, 0.0832], ["O", 0.105, 0.7338, 0.1151], ["O", 0.5531, 0.1127, 0.5755], ["Y", 0.1669, 0.438, 0.6646], ["O", 0.7043, 0.8312, 0.4842], ["O", 0.2854, 0.7302, 0.9711], ["Y", 0.3825, 0.3652, 0.0823], ["O", 0.5621, 0.8221, 0.2855], ["Y", 0.9489, 0.0808, 0.2823], ["O", 0.7074, 0.8572, 0.767], ["O", 0.4572, 0.8604, 0.5112], ["O", 0.8319, 0.2312, 0.259], ["O", 0.5056, 0.4354, 0.9422], ["O", 0.2996, 0.29, 0.7421], ["Y", 0.2437, 0.1376, 0.8644], ["Y", 0.7463, 0.1798, 0.1071], ["Y", 0.5806, 0.7856, 0.6376], ["Y", 0.6805, 0.8719, 0.1245], ["O", 0.7642, 0.4256, 0.6749], ["Ga", 0.8536, 0.9022, 0.4638], ["O", 0.4183, 0.9039, 0.0945], ["O", 0.2034, 0.5029, 0.8447], ["O", 0.9098, 0.8805, 0.3092], ["O", 0.0035, 0.7962, 0.8309], ["Y", 0.6351, 0.0299, 0.7989], ["Y", 0.8329, 0.3994, 0.3303], ["O", 0.0177, 0.3004, 0.6911], ["Y", 0.0413, 0.9105, 0.6782], ["O", 0.733, 0.6935, 0.1901]]}, "structure_after_r2scan": {"lattice_angstrom": [[11.484, -0.047, 0.061], [-0.047, 11.518, -0.028], [0.061, -0.028, 11.291]], "sites_fractional": [["O", 0.5383, 0.6359, 0.5119], ["Y", 0.4057, 0.2588, 0.5886], ["O", 0.7336, 0.1952, 0.7584], ["O", 0.667, 0.3191, 0.4323], ["Y", 0.2235, 0.8819, 0.0964], ["Y", 0.34, 0.6831, 0.4925], ["O", 0.8842, 0.4898, 0.167], ["Y", 0.255, 0.6095, 0.1815], ["O", 0.4939, 0.6735, 0.774], ["O", 0.1392, 0.9814, 0.2447], ["Y", 0.9755, 0.9588, 0.9607], ["O", 0.2702, 0.5555, 0.3652], ["Y", 0.4012, 0.51, 0.7916], ["O", 0.7815, 0.049, 0.4554], ["O", 0.287, 0.7828, 0.2901], ["Ga", 0.4164, 0.8702, 0.2617], ["Y", 0.0991, 0.1744, 0.5483], ["Y", 0.6626, 0.3751, 0.8376], ["O", 0.7992, 0.568, 0.4572], ["Y", 0.9271, 0.2296, 0.8522], ["O", 0.8448, 0.8381, 0.0315], ["O", 0.7317, 0.5365, 0.9328], ["Y", 0.1078, 0.6668, 0.9192], ["Ga", 0.5593, 0.355, 0.3125], ["O", 0.4547, 0.3844, 0.4387], ["O", 0.4272, 0.5466, 0.1477], ["O", 0.8953, 0.3075, 0.4932], ["O", 0.0105, 0.9987, 0.4996], ["O", 0.0233, 0.6643, 0.3515], ["Y", 0.489, 0.088, 0.1171], ["Y", 0.7961, 0.7244, 0.8888], ["O", 0.3597, 0.1803, 0.0176], ["Ga", 0.8682, 0.4732, 0.0049], ["O", 0.4181, 0.0277, 0.298], ["O", 0.9419, 0.789, 0.5494], ["O", 0.4639, 0.9332, 0.7617], ["O", 0.208, 0.829, 0.5515], ["O", 0.7891, 0.3128, 0.9748], ["O", 0.2902, 0.1181, 0.4951], ["Y", 0.3362, 0.9687, 0.6042], ["Y", 0.6638, 0.6807, 0.3653], ["Y", 0.7416, 0.1995, 0.5584], ["Ga", 0.1266, 0.3962, 0.9527], ["O", 0.9347, 0.6282, 0.9868], ["O", 0.5242, 0.3916, 0.6892], ["O", 0.3154, 0.3069, 0.2601], ["Y", 0.9244, 0.6895, 0.1756], ["O", 0.6265, 0.0441, 0.9836], ["Y", 0.4513, 0.802, 0.9123], ["Y", 0.2493, 0.1344, 0.3065], ["O", 0.1835, 0.0456, 0.6982], ["O", 0.653, 0.0386, 0.2234], ["O", 0.9794, 0.423, 0.8978], ["O", 0.5507, 0.2738, 0.1725], ["O", 0.3054, 0.5595, 0.629], ["O", 0.9463, 0.0449, 0.797], ["O", 0.1061, 0.239, 0.9369], ["Y", 0.6206, 0.4715, 0.5464], ["Ga", 0.9103, 0.4061, 0.619], ["O", 0.2243, 0.3371, 0.5145], ["O", 0.0059, 0.5347, 0.5998], ["O", 0.0818, 0.189, 0.36], ["Ga", 0.2985, 0.4045, 0.3873], ["O", 0.2029, 0.4534, 0.0804], ["O", 0.6101, 0.7451, 0.9956], ["Y", 0.5944, 0.9886, 0.4086], ["O", 0.64, 0.4919, 0.2803], ["Ga", 0.943, 0.6376, 0.4917], ["Y", 0.0968, 0.8445, 0.3836], ["O", 0.1652, 0.9798, 0.955], ["Y", 0.6063, 0.5699, 0.0868], ["O", 0.9045, 0.084, 0.0837], ["O", 0.1046, 0.735, 0.112], ["O", 0.5518, 0.1115, 0.5756], ["Y", 0.1645, 0.4393, 0.6662], ["O", 0.7032, 0.8333, 0.4852], ["O", 0.2882, 0.7273, 0.9722], ["Y", 0.3829, 0.3636, 0.0832], ["O", 0.5622, 0.8215, 0.284], ["Y", 0.9469, 0.0817, 0.2863], ["O", 0.7081, 0.8561, 0.7664], ["O", 0.4557, 0.8589, 0.5072], ["O", 0.8335, 0.2326, 0.2599], ["O", 0.5061, 0.4342, 0.9428], ["O", 0.298, 0.2901, 0.7439], ["Y", 0.2412, 0.1382, 0.8675], ["Y", 0.7462, 0.1797, 0.109], ["Y", 0.5773, 0.7869, 0.6395], ["Y", 0.6835, 0.8718, 0.1244], ["O", 0.763, 0.4295, 0.6764], ["Ga", 0.8532, 0.9022, 0.4658], ["O", 0.4194, 0.9038, 0.0933], ["O", 0.2039, 0.5028, 0.8474], ["O", 0.9074, 0.8798, 0.3081], ["O", 0.0035, 0.7963, 0.8295], ["Y", 0.6385, 0.0285, 0.7945], ["Y", 0.8303, 0.4017, 0.3295], ["O", 0.0154, 0.2995, 0.6893], ["Y", 0.0444, 0.9104, 0.6778], ["O", 0.7335, 0.6939, 0.189]]}, "run_times": ["r²SCAN and HSE06 on the channel in our DFT code, 2 runs (3 to 12 atoms): 8 to 30 s each on 16 vCPUs (AMD EPYC, Intel Xeon).", "melt, quench and vibrations of the glass with PET-MAD, 6 runs (100 atoms): 1,269 to 1,953 s each on 4 vCPUs (AMD EPYC).", "r²SCAN relaxation of the glass in our DFT code, 6 runs (100 atoms): 99 to 642 s each on 16 vCPUs (AMD EPYC, Intel Xeon).", "levels of the glass in our DFT code, once with HSE06 and twice with dielectric-dependent PBE0, 6 runs (100 atoms): 203 to 307 s each on 16 vCPUs (AMD EPYC).", "melt and quench of the film with PET-MAD, 16 runs (127 atoms): 789 to 1,970 s each on 4 vCPUs (AMD EPYC, Intel Xeon).", "relaxation of the sheet on the film with PET-MAD and D3, 16 runs (163 atoms): 282 to 699 s each on 4 vCPUs (AMD EPYC, Intel Xeon).", "r²SCAN+rVV10 relaxation of the stack in our DFT code, 16 runs (163 atoms): 71 to 140 s each on 16 vCPUs (AMD EPYC)."]}